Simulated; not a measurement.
{"material": "amorphous SiO₂/largely crystalline HfO₂ with an oxide layer of 50% Rb and 50% Zr", "family": "dipole layers between amorphous silica and largely crystalline hafnia", "design": {"dopant": "Rb", "codopant": "Zr", "share": 50}, "added_cations_1e14_per_cm2": {"Rb": 3.63, "Zr": 3.63}, "method": "Learned potentials made this structure. NEP89 quenched the two films, and PET-MAD relaxed them, and then, with every mass set to 25 u, melted the middle of the stack at 5000 K, held it at 3200 K for 4.5 ps, cooled it to 1400 K in 9 ps and then to 100 K, and relaxed it. r²SCAN at 500 eV (PAW, Γ point, dipole correction) then relaxed it for up to 12 steps, towards 0.12 eV/Å. Atoms tagged 0 stayed where the potentials put them, and those tagged 2 moved as one body. The undoped stacks' and crystalline oxides' values were calculated beforehand in the DFT code, with the same PAW files. A threshold shift is the vacuum step of a blank, which is the same stack with a layer of HfO₂, less this stack's.", "check_against_measurements": "This method missed its check: for six elements, differences between mean shifts were 0.32 V off, where 0.25 was allowed and predicting no change gives 0.44. That supports a large change's direction, and not its size. The other quantities are unchecked. No measured shift was compared for Rb. No measured shift was compared for Zr.", "limits": "There is no silicon channel, gate metal or fixed charge, and the layer was put at the interface by hand. The potentials have no explicit long-range electrostatics. PET-MAD's energies favour large dipoles more than r²SCAN's do, so it probably exaggerates differences between layers. The slab's free faces can set its gap. The melt's height is fixed by an assumed volume for each oxide, which the added thickness mostly repeats.", "note": "This is one small glass. Its step scatters from glass to glass by 0.6 to 1.2 V, depending on the layer, so only the mean of many is a prediction. A state's shares are as the DFT code divides it among the atoms, and another division would give other shares.", "zero_of_the_shifts": "The blank only adds HfO₂ to HfO₂, which should shift nothing, yet its vacuum step lies 0.26 ± 0.05 V from that of the stack with no layer, for an unknown cause. So the zero of these shifts is unsure by about that much, and those from the blank were mostly more negative than the measured ones.", "threshold_shift_of_all_cells_V": {"mean": -1.13, "standard_error": 0.084, "cells": 127, "mean_from_the_stack_with_no_layer": -0.869}, "r2SCAN": {"vacuum_step_hafnia_less_silica_eV": -2.094, "slab_gap_eV": 2.206, "highest_filled_state_shares": {"O": 0.94, "Si": 0.05, "Hf": 0.0, "Rb": 0.02, "Zr": 0.0}, "lowest_empty_state_shares": {"O": 0.38, "Si": 0.0, "Hf": 0.6, "Rb": 0.0, "Zr": 0.02}, "threshold_shift_V": 0.569, "largest_force_left_eV_per_angstrom": 0.072, "dopants": {"Rb": {"effective_coordination_number": 6.35, "oxygen_bond_angstrom": 3.001, "share_of_its_oxygens_on_Si": 0.71, "share_of_its_oxygens_on_Hf": 0.46}, "Zr": {"effective_coordination_number": 5.74, "oxygen_bond_angstrom": 2.104, "share_of_its_oxygens_on_Si": 0.22, "share_of_its_oxygens_on_Hf": 0.83}}, "Si_O_Si_bridges": 42, "oxygens_on_one_Si": 12, "O_O_bonds": 0}, "structure_from_the_learned_potentials": {"cell_angstrom": [10.5, 10.5, 29.0], "elements": "O Si Si O O O Si O O O O Si O Si Si O Si Si O O O Si Si O O O O O O O O O Si O O O Si Si O O O Si O O O O Si O Si O Si O O O O Si O O Si Si O O Si Si O O Si O Si O O O Hf O O Hf O O Hf O O O Hf Hf Hf O O Hf O O Hf O O Hf O O O Hf O O O O O O Hf Hf O O O O O O O O O O O Hf Hf O O O O O O Hf Hf O O Hf O O Hf Hf Hf O O O O Hf O Hf Hf Hf O Rb O Zr Rb O O O O O Zr Zr Rb Zr O O O Rb", "tags": "110111100111101011111011101101111001010000000011000001100111110010010000122122112221122122111222111111122111211212221221112122122211222221111221111111111111111111", "positions_angstrom": [[1.406, 2.61, 9.635], [2.115, 8.301, 9.148], [0.545, 3.571, 8.662], [2.245, 0.148, 13.895], [0.062, 4.689, 9.814], [7.357, 2.452, 11.782], [5.275, 2.007, 15.31], [4.433, 6.752, 5.075], [5.133, 9.379, 5.571], [9.098, 9.123, 10.479], [4.836, 5.493, 9.322], [7.173, 4.055, 11.436], [0.159, 9.485, 12.634], [8.955, 9.348, 6.712], [7.352, 9.52, 14.514], [5.259, 4.156, 5.131], [9.578, 5.691, 10.627], [10.351, 8.539, 11.339], [3.462, 8.805, 16.549], [5.032, 0.554, 10.257], [8.687, 4.78, 11.628], [8.358, 6.497, 7.965], [3.756, 10.195, 10.722], [5.762, 1.727, 13.79], [8.214, 2.436, 14.201], [4.256, 7.725, 7.512], [8.777, 6.53, 9.512], [0.684, 1.636, 12.31], [6.817, 6.023, 7.889], [7.634, 0.012, 13.171], [10.136, 6.907, 11.624], [8.325, 8.209, 14.724], [6.088, 10.317, 9.204], [9.848, 2.943, 7.688], [9.446, 10.3, 7.926], [3.407, 9.155, 9.525], [4.066, 5.213, 5.509], [1.055, 1.42, 10.712], [5.896, 3.523, 7.541], [5.955, 1.586, 5.616], [10.474, 4.151, 5.398], [6.244, 3.152, 5.995], [1.408, 8.662, 7.749], [2.59, 8.597, 5.508], [10.284, 9.016, 5.786], [8.441, 7.936, 7.285], [7.265, 1.627, 13.162], [10.183, 0.866, 10.105], [6.064, 0.06, 6.229], [7.864, 3.404, 5.809], [1.165, 8.214, 6.216], [2.559, 4.74, 5.061], [1.379, 4.453, 7.565], [7.538, 0.605, 9.479], [2.414, 0.596, 10.82], [1.242, 4.994, 6.013], [0.971, 6.608, 6.044], [2.55, 6.709, 9.162], [0.738, 0.353, 13.411], [9.004, 10.454, 9.487], [6.296, 8.786, 9.418], [6.987, 4.109, 9.808], [9.262, 3.897, 6.473], [3.867, 6.323, 8.302], [4.401, 0.653, 15.627], [5.434, 0.229, 7.729], [4.122, 8.143, 5.914], [1.128, 8.523, 10.379], [6.134, 4.733, 8.603], [9.126, 5.378, 7.115], [7.634, 10.082, 6.072], [3.843, 5.244, 7.108], [3.664, 0.134, 17.472], [5.536, 7.651, 22.122], [5.535, 10.374, 21.928], [1.985, 7.282, 15.789], [9.036, 7.651, 22.12], [7.288, 5.165, 23.883], [0.047, 4.823, 17.207], [3.325, 4.007, 19.293], [9.038, 10.374, 21.929], [0.285, 2.724, 23.933], [9.036, 3.872, 23.51], [8.94, 1.571, 15.834], [6.845, 1.88, 18.4], [3.785, 5.165, 23.883], [9.034, 2.4, 22.12], [1.988, 5.512, 19.788], [3.785, 7.973, 23.935], [7.286, 2.723, 23.939], [9.044, 7.392, 19.607], [0.141, 6.322, 15.693], [7.337, 6.301, 20.242], [9.037, 9.121, 23.512], [0.287, 7.973, 23.935], [0.287, 10.416, 23.886], [7.738, 8.929, 20.226], [2.14, 2.308, 19.201], [5.857, 8.062, 18.593], [3.611, 9.129, 19.259], [5.148, 5.463, 17.942], [0.225, 6.404, 20.317], [2.723, 7.779, 14.051], [0.285, 5.166, 23.883], [2.037, 3.871, 23.51], [9.486, 7.988, 16.384], [8.732, 1.298, 18.029], [4.08, 9.427, 12.109], [7.286, 10.414, 23.886], [3.366, 1.158, 20.283], [1.766, 4.342, 16.314], [9.038, 5.125, 21.926], [1.787, 0.373, 18.241], [2.037, 10.374, 21.928], [5.537, 5.125, 21.927], [5.537, 2.4, 22.123], [5.49, 0.355, 18.38], [5.537, 3.872, 23.51], [7.286, 6.536, 22.41], [3.735, 6.248, 16.157], [0.716, 8.781, 16.218], [6.528, 3.496, 19.382], [2.037, 2.4, 22.121], [7.26, 0.87, 20.194], [3.786, 2.724, 23.936], [3.786, 1.285, 22.411], [5.73, 5.201, 19.819], [7.287, 7.973, 23.937], [2.035, 5.125, 21.927], [2.036, 9.121, 23.511], [0.43, 1.103, 20.243], [3.883, 6.419, 20.206], [0.285, 6.535, 22.409], [5.537, 9.122, 23.512], [0.285, 1.285, 22.41], [2.036, 7.652, 22.119], [3.786, 10.415, 23.887], [2.061, 6.578, 18.093], [9.46, 3.467, 16.412], [1.843, 9.861, 19.978], [9.249, 6.381, 17.838], [7.285, 1.286, 22.412], [3.786, 6.536, 22.409], [5.88, 9.552, 19.902], [3.334, 2.193, 17.551], [0.142, 4.031, 13.689], [5.834, 8.984, 14.384], [4.145, 7.332, 17.983], [3.586, 5.871, 11.903], [10.367, 0.822, 14.701], [0.082, 8.954, 20.039], [4.478, 3.417, 15.343], [0.8, 3.981, 18.958], [7.747, 10.441, 15.789], [3.834, 9.443, 14.094], [9.148, 10.466, 19.63], [6.808, 7.747, 11.683], [3.623, 4.269, 16.931], [6.478, 2.258, 16.429], [6.133, 4.868, 12.288], [9.012, 8.939, 18.113], [6.728, 5.292, 14.978]]}, "structure_after_r2SCAN": {"cell_angstrom": [10.5, 10.5, 29.0], "elements": "O Si Si O O O Si O O O O Si O Si Si O Si Si O O O Si Si O O O O O O O O O Si O O O Si Si O O O Si O O O O Si O Si O Si O O O O Si O O Si Si O O Si Si O O Si O Si O O O Hf O O Hf O O Hf O O O Hf Hf Hf O O Hf O O Hf O O Hf O O O Hf O O O O O O Hf Hf O O O O O O O O O O O Hf Hf O O O O O O Hf Hf O O Hf O O Hf Hf Hf O O O O Hf O Hf Hf Hf O Rb O Zr Rb O O O O O Zr Zr Rb Zr O O O Rb", "tags": "110111100111101011111011101101111001010000000011000001100111110010010000122122112221122122111222111111122111211212221221112122122211222221111221111111111111111111", "positions_angstrom": [[1.403, 2.598, 9.618], [2.101, 8.302, 9.152], [0.545, 3.571, 8.662], [2.12, 0.113, 13.854], [0.071, 4.677, 9.832], [7.298, 2.37, 11.663], [5.096, 1.921, 15.125], [4.433, 6.752, 5.075], [5.133, 9.379, 5.571], [9.07, 9.096, 10.436], [4.836, 5.487, 9.324], [7.162, 3.988, 11.395], [0.03, 9.489, 12.614], [8.955, 9.348, 6.712], [7.191, 9.354, 14.319], [5.259, 4.156, 5.131], [9.563, 5.67, 10.624], [10.309, 8.518, 11.316], [3.112, 8.784, 16.335], [5.034, 0.555, 10.258], [8.656, 4.739, 11.603], [8.358, 6.497, 7.965], [3.74, 10.205, 10.684], [5.547, 1.677, 13.589], [8.005, 2.278, 14.092], [4.256, 7.725, 7.512], [8.77, 6.511, 9.513], [0.63, 1.632, 12.267], [6.817, 6.023, 7.889], [7.397, -0.096, 13.03], [10.112, 6.886, 11.616], [8.066, 7.97, 14.368], [6.083, 10.316, 9.198], [9.848, 2.943, 7.688], [9.446, 10.3, 7.926], [3.368, 9.209, 9.468], [4.066, 5.213, 5.509], [1.038, 1.407, 10.683], [5.896, 3.523, 7.541], [5.955, 1.586, 5.616], [10.474, 4.151, 5.398], [6.244, 3.152, 5.995], [1.408, 8.662, 7.749], [2.59, 8.597, 5.508], [10.284, 9.016, 5.786], [8.441, 7.936, 7.285], [7.07, 1.524, 13.009], [10.171, 0.846, 10.086], [6.064, 0.06, 6.229], [7.864, 3.404, 5.809], [1.165, 8.214, 6.216], [2.559, 4.74, 5.061], [1.379, 4.453, 7.565], [7.528, 0.606, 9.461], [2.417, 0.627, 10.831], [1.242, 4.994, 6.013], [0.971, 6.608, 6.044], [2.558, 6.715, 9.175], [0.623, 0.357, 13.363], [8.984, 10.439, 9.474], [6.28, 8.788, 9.402], [7.007, 4.105, 9.778], [9.262, 3.897, 6.473], [3.867, 6.323, 8.302], [4.19, 0.612, 15.477], [5.434, 0.229, 7.729], [4.122, 8.143, 5.914], [1.113, 8.53, 10.388], [6.134, 4.733, 8.603], [9.126, 5.378, 7.115], [7.634, 10.082, 6.072], [3.843, 5.244, 7.108], [3.329, 0.112, 17.256], [5.162, 7.584, 21.909], [5.161, 10.307, 21.716], [1.634, 7.261, 15.546], [8.662, 7.583, 21.908], [6.914, 5.097, 23.671], [-0.274, 4.83, 16.988], [2.98, 3.964, 19.066], [8.664, 10.307, 21.716], [-0.089, 2.656, 23.721], [8.662, 3.804, 23.298], [8.732, 1.476, 15.728], [6.544, 1.803, 18.226], [3.411, 5.098, 23.671], [8.66, 2.333, 21.908], [1.617, 5.469, 19.575], [3.411, 7.906, 23.723], [6.911, 2.656, 23.726], [8.671, 7.319, 19.38], [-0.198, 6.308, 15.474], [6.956, 6.231, 20.024], [8.663, 9.053, 23.299], [-0.088, 7.906, 23.722], [-0.088, 10.348, 23.673], [7.36, 8.861, 20.032], [1.77, 2.262, 18.974], [5.498, 8.019, 18.362], [3.265, 9.098, 19.058], [4.79, 5.438, 17.739], [-0.153, 6.336, 20.105], [2.464, 7.717, 13.847], [-0.089, 5.098, 23.671], [1.662, 3.803, 23.297], [9.126, 8.034, 16.148], [8.434, 1.22, 17.878], [4.024, 9.393, 12.051], [6.912, 10.346, 23.673], [2.989, 1.119, 20.067], [1.459, 4.328, 16.106], [8.663, 5.057, 21.713], [1.432, 0.334, 18.026], [1.662, 10.306, 21.716], [5.162, 5.058, 21.715], [5.162, 2.333, 21.91], [5.151, 0.322, 18.179], [5.162, 3.804, 23.298], [6.911, 6.469, 22.197], [3.371, 6.222, 15.976], [0.373, 8.769, 15.995], [6.145, 3.449, 19.112], [1.662, 2.332, 21.908], [6.899, 0.816, 20.004], [3.412, 2.657, 23.724], [3.411, 1.217, 22.199], [5.347, 5.137, 19.608], [6.912, 7.905, 23.725], [1.661, 5.057, 21.714], [1.662, 9.053, 23.298], [0.079, 1.046, 20.038], [3.512, 6.364, 20.007], [-0.089, 6.468, 22.196], [5.163, 9.054, 23.299], [-0.09, 1.218, 22.198], [1.661, 7.584, 21.906], [3.412, 10.347, 23.674], [1.682, 6.563, 17.907], [9.171, 3.409, 16.268], [1.485, 9.82, 19.757], [8.881, 6.358, 17.597], [6.911, 1.218, 22.199], [3.411, 6.469, 22.197], [5.511, 9.492, 19.683], [2.955, 2.151, 17.318], [-0.05, 3.923, 13.601], [5.639, 8.943, 14.388], [3.773, 7.295, 17.77], [3.508, 5.487, 11.878], [10.262, 0.889, 14.631], [-0.254, 8.891, 19.869], [4.36, 3.358, 15.271], [0.455, 3.952, 18.739], [7.879, 10.081, 15.621], [3.646, 9.343, 13.996], [8.799, 10.372, 19.455], [6.689, 7.591, 11.56], [3.316, 4.224, 16.743], [6.362, 1.996, 16.194], [6.099, 4.743, 12.27], [8.681, 8.884, 17.961], [6.659, 5.227, 14.911]]}, "run_times": ["melt and quench of 2 cells with the learned potential PET-MAD, 64 runs (162 atoms): 2,123 to 4,220 s each on 4 vCPUs (AMD EPYC, Intel Xeon).", "r²SCAN relaxation, 127 runs (162 atoms): 100 to 1,238 s each on 16 vCPUs (AMD EPYC, Intel Xeon).", "HSE06 single point, 4 runs (162 atoms): 411 to 592 s each on 16 vCPUs (AMD EPYC)."]}